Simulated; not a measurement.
{"formula": "Sr2H3I", "space_group": "P-3m1", "property": "Seebeck coefficient against doping and temperature", "of": {"carriers": "holes"}, "method": {"name": "Boltzmann equation at a constant relaxation time, on r²SCAN's bands with spin–orbit coupling", "program": "The DFT code and BoltzTraP2 26.3.1", "known_error": "In our only tests with gaps over 1 eV in r²SCAN, on three oxides and TiCoSb, whose gaps reach 2.2 eV, it fell short of all 14 measured coefficients, typically by a third."}, "notes": ["BoltzTraP2 interpolated the bands from 310 k-points that symmetry leaves distinct, and misses further points near the edges by about 4 meV.", "Each mass is that of one parabolic band with as many holes and the same conductivity or Seebeck coefficient.", "While one sign of carrier conducts, the coefficient depends on how the relaxation time changes with energy, and not on its length. The second set of values has scattering in proportion to the density of states, which in doped crystals missed measurements by more, nearly always falling short, and sometimes had the wrong sign.", "The highest power factor is sought among the dopings of 10¹⁷ to 10²¹ per cm³ that give the coefficient the carriers' own sign, and leave the Fermi level within 0.5 eV of the gap.", "Doping only moves the Fermi level in the static crystal's bands, which is crude at 10²¹ per cm³. Phonon drag and polarons are left out, and whether the crystal can be so doped or so heated isn't calculated.", "The remaining notes are on the crystal's structure and ground state.", "The gap in r²SCAN is typically 20 to 30% too narrow, by our tests."], "caution": "Some of these results are doubtful; see the notes after them.", "structure": {"cell": {"a": 4.237, "c": 7.672}, "sites": [["Sr", "2d", "1/3", "2/3", 0.1785], ["H", "1a", 0, 0, 0], ["H", "2d", "1/3", "2/3", 0.8568], ["I", "1b", 0, 0, 0.5]], "relaxed_in": "r²SCAN", "starting_structure": "a calculated one from the Materials Project"}, "values": {"net_doping_per_cm3": [1e+18, 1e+19, 1e+20, 1e+21], "seebeck_coefficient_microvolt_per_K": {"300 K": [447, 255, 96, null], "600 K": [536, 340, 153, null], "900 K": [580, 383, 190, null]}, "seebeck_coefficient_with_scattering_by_density_of_states_microvolt_per_K": {"300 K": [378, 192, 74, null], "600 K": [489, 295, 129, null], "900 K": [547, 350, 167, null]}, "seebeck_coefficient_by_axis_microvolt_per_K": {"a": {"300 K": [448, 257, 97, null], "600 K": [538, 341, 154, null], "900 K": [581, 384, 190, null]}, "c": {"300 K": [382, 185, -12, null], "600 K": [436, 236, 26, null], "900 K": [470, 270, 66, null]}}, "conductivity_over_relaxation_time_1e18_per_ohm_m_s": {"300 K": [0.069, 0.67, 6.1, null], "600 K": [0.062, 0.61, 5.8, null], "900 K": [0.058, 0.57, 5.5, null]}, "conductivity_over_relaxation_time_by_axis_1e18_per_ohm_m_s": {"a": {"300 K": [0.1, 0.99, 9.1, null], "600 K": [0.091, 0.91, 8.6, null], "900 K": [0.086, 0.85, 8.2, null]}, "c": {"300 K": [0.0048, 0.043, 0.14, null], "600 K": [0.0022, 0.021, 0.098, null], "900 K": [0.0013, 0.012, 0.069, null]}}, "fermi_level_below_the_valence_band_top_eV": {"300 K": [-0.07, 0.0, 0.1, null], "600 K": [-0.19, -0.07, 0.08, null], "900 K": [-0.34, -0.16, 0.05, null]}, "conductivity_mass_in_electron_masses": {"300 K": [0.41, 0.42, 0.46, null], "600 K": [0.46, 0.46, 0.49, null], "900 K": [0.49, 0.49, 0.51, null]}, "seebeck_mass_in_electron_masses": {"300 K": [0.69, 0.71, 0.74, null], "600 K": [0.7, 0.7, 0.68, null], "900 K": [0.65, 0.65, 0.63, null]}, "highest_power_factor_over_relaxation_time_1e10_W_per_m_K2_s": {"300 K": 6.2, "600 K": 14, "900 K": 20}, "doping_at_that_power_factor_per_cm3": {"300 K": 5e+19, "600 K": 9e+19, "900 K": 1e+20}, "seebeck_coefficient_at_that_power_factor_microvolt_per_K": {"300 K": 136, "600 K": 162, "900 K": 168}, "gap_of_these_bands_eV": 2.65}, "ground_state": {"method": "r²SCAN", "program": "dft", "energy_above_hull_meV_per_atom": 2, "magnetic_order": "none"}, "notes_on_the_results": {"notes": ["The bands have a gap of 2.65 eV, against a gap of 2.65 eV without spin–orbit coupling.", "Within 0.3 eV of their top, the valence bands have maxima at A (one valley). Valleys with a barrier of under 15 meV between them count as one.", "A null Seebeck coefficient at one doping is where the Fermi level would lie over 0.5 eV beyond the gap, which wasn't calculated.", "The values without an axis are for grains of all orientations side by side. It can conduct under 5% as well along c as it does at best, so the coefficient there is of little use."]}, "run_times": {"this_property": ["r²SCAN+SOC single point with band energies, 3 runs (6 atoms, 81 k-points): from 5 s (bands at 44 k-points) to 14 s (bands at 190 k-points) on 16 vCPUs (AMD EPYC), summing to 25 s.", "BoltzTraP2, band interpolation and Boltzmann transport (6 atoms, 6 bands, 310 irreducible k-points): 8 s on 4 vCPUs (AMD EPYC).", "BoltzTraP2, band interpolation and search for valleys (6 atoms, 6 bands, 310 irreducible k-points): 5 s on 4 vCPUs (AMD EPYC).", "Together these used 7.5 vCPU-minutes."]}}